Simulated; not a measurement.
{"formula": "Sr5Zn2Al", "space_group": "I4/mcm", "property": "magnetic ground state among collinear orders", "method": {"name": "r²SCAN", "program": "dft", "known_error": "On metals with no moment on V to Ni or in an f shell in our tests, it told rightly whether a magnet has a net moment or is an antiferromagnet in 4 of 7, gave moments to 7 of 18 that have no magnetic order, and made weak magnets' moments several times too large. Its competing phases and elements may have used any of our builds. Put on one zero, their energies agreed within 0.13 meV per atom in nine of ten, but about one magnetic run in fifty ended in another state."}, "notes": ["The moments are spins alone, and a site's is that within a sphere whose radius is about 0.4 of its atom's shortest bond.", "The polarisation is averaged over about 0.1 eV."], "caution": "Some of these results are doubtful; see the notes after them.", "structure": {"cell": {"a": 8.281, "c": 16.996}, "sites": [["Sr", "4c", 0, 0, 0], ["Sr", "16l", 0.1806, 0.6806, 0.1468], ["Zn", "8h", 0.3963, 0.8963, 0], ["Al", "4a", 0, 0, 0.25]], "relaxed_in": "r²SCAN", "starting_structure": "a calculated one from the Alexandria database"}, "values": {"magnetic_order": "ferromagnetic", "kind_of_order_is_decided_in_this_method": false, "net_moment_μB_per_formula_unit": 0.31, "magnetisation_T": 0.013, "site_moments_μB": {"Al": -0.11}, "spin_polarisation_at_fermi_level_percent": 29, "list_of_orders": [{"order": "parallel spins", "energy_meV_per_magnetic_atom": 0}, {"order": "no moments", "energy_meV_per_magnetic_atom": 25}]}, "ground_state": {"method": "r²SCAN", "program": "dft", "energy_above_hull_meV_per_atom": 12}, "notes_on_the_results": {"notes": ["By their coarse meshes of k-points, the list's energies can be several meV off.", "The magnetic order is undecided, since no order with opposed spins was tried. The values are for parallel spins. DFT often gives a metal weak moments that the real one lacks, so this one's may not be real.", "This is the lowest state found from two collinear starts. The list's distances and energies, per Al, are from rougher runs with fewer k-points, on the structure relaxed from parallel spins. With the full k-points, and relaxed only where that promised a gain, the best other state lies 23 meV per Al higher."]}}